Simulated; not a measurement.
{"material": "YRh₅ on 4H-SiC(000-1)", "family": "contacts to silicon carbide", "design": {"semiconductor": "4H-SiC", "face": "(000-1)", "contact": "YRh5"}, "name": "YRh₅ on 4H-SiC(000-1)", "semiconductor": "4H-SiC", "semiconductor_face": "(000-1)", "contact": "YRh5", "contact_structure": "relaxed from COD 1523668", "contact_space_group": "P6/mmm", "spin": "none, so any magnetic order is left out", "terminating_element": null, "segregated_element": null, "method": "Periodic cells of alternating semiconductor and contact, each with two interfaces and its own orientation of the contact, which takes the strain. The learned potential PET-MAD chose each cell's endings and arrangement. Our DFT code then relaxed all but the semiconductor's middle in r²SCAN (PAW, 480 eV). A barrier joins r²SCAN's Fermi level to the bulk's HSE06 band edges through the electrostatic potential in that middle, with spin–orbit coupling in the valence edge. It is the named face's, and the interface energy is the mean of that face's and the opposite one's. The interface energy is against the bulk semiconductor and a bulk supercell of the strained contact that is free to distort, at the chemical potentials given, which are in the middle of any range that is left free, and against the pure element for any added atoms. That supercell has the area in which the cell was searched, and is at least 8 Å thick. The interface energy with no reservoir has each cell at the potentials that favour it least, of those that the two crystals allow. A relaxation has settled once its forces are under 0.12 eV/Å and the next step promises under 0.03 eV, or once they are under 0.35 eV/Å and two steps have gained under 0.03 eV.", "check_against_measurements": {"summary": "This method failed its comparison with measurements on such contacts. Against 8 published barriers of cleanly laid or reacted contacts on bare 6H-SiC, it was 0.39 eV off (root mean square), and 0.18 eV too high on average. Seven more, on oxygen-covered 3C-SiC, were 0.71 eV too low. Over all 15, the difference between two contacts was 0.51 eV off, which is worse than the 0.41 eV of predicting none, and had the right sign in only 12 of 23 pairs that differ by 0.2 eV or more. Most compounds, and interface energies, are unchecked. The calculated gaps are 0.11 to 0.14 eV under the measured ones in Hara's thesis (Kyoto University). So these values are this method's, and aren't known to be a real contact's.", "properties": {}}, "notes": ["on this polar face the barrier is rough, as the potential's slope in the semiconductor's middle is followed in a straight line to the face", "every interface is clean and at 0 K; the search lets the outer 3 to 4 Å of each crystal mix, which for a reactive metal can take up most or all of the contact, as that may be only 11 Å thick", "the search is short and can miss the lowest arrangement, and the barriers have no image lowering or band bending", "the k-mesh is shifted to leave out the zone's centre, so states at a band's very edge aren't sampled; a negative barrier means that the Fermi level lies in the band, and its size is rough", "VASP supplied the band edges' small steps from the k-mesh to the true extrema, and the spin–orbit shift", "the search could add or remove outer atoms, so the element that meets the contact needn't be the one that usually ends this face"], "caution": "Some of these results are doubtful; see the notes after them.", "electron_barrier_eV": 1.0, "hole_barrier_eV": 2.13, "hse06_band_gap_eV": 3.14, "interface_energy_J_per_m2": -0.56, "interface_energy_with_no_reservoir_J_per_m2": -0.02, "values_are": "means over the cells", "cells_without_a_result": 0, "barrier_standard_error_eV": 0.27, "barrier_standard_error_is": "from the 0.27 eV by which such a contact's cells usually scatter", "chemical_potentials_against_the_elements_eV": {"Si": -0.36, "C": -0.36, "Y": -0.98, "Rh": -0.2}, "cells": [{"contact_face": "(0001)", "contact_strains_percent": [2.8, 2.8], "area_angstrom2": 24.6, "formula": "C24Rh17Si27Y4", "electron_barrier_eV": 1.0, "hole_barrier_eV": 2.13, "interface_energy_J_per_m2": -0.56, "rough_electron_barrier_at_the_opposite_face_eV": 0.99, "k_mesh": [6, 6, 1], "largest_force_eV_per_angstrom": 0.11, "relaxation_settled": true, "thickest_mixed_layer_angstrom": 0.0, "contact_atoms": 21, "contact_atoms_over_3.6_angstrom_from_the_semiconductors": 15, "structure_from_the_learned_potential": {"lattice_angstrom": [[4.614, 2.664, 0.0], [-4.614, 2.664, 0.0], [1.542, 0.876, 36.432]], "species": ["Rh", "Rh", "Rh", "Y", "Rh", "Rh", "Si", "Si", "Si", "C", "C", "C", "Si", "Si", "Si", "C", "C", "C", "Si", "Si", "Si", "C", "C", "C", "Si", "Si", "Si", "C", "C", "C", "Si", "Si", "Si", "C", "C", "C", "Si", "Si", "Si", "C", "C", "C", "Si", "Si", "Si", "C", "C", "C", "Si", "Si", "Si", "C", "C", "C", "Si", "Si", "Si", "Rh", "Rh", "Y", "Rh", "Rh", "Rh", "Y", "Rh", "Rh", "Rh", "Rh", "Rh", "Y", "Rh", "Rh"], "cartesian_positions_angstrom": [[0.774, 2.233, -14.352], [-1.542, 3.546, -14.351], [-3.859, 2.233, -14.352], [-1.54, 0.894, -12.961], [0.001, 3.554, -12.018], [-3.078, 3.557, -12.018], [-1.538, 2.68, -10.382], [-4.602, 2.66, -10.382], [1.526, 2.66, -10.382], [-1.538, 0.89, -9.831], [-0.001, 3.554, -9.724], [-3.076, 3.554, -9.724], [3.077, 3.554, -7.888], [0.001, 3.554, -7.852], [-3.075, 3.554, -7.852], [3.077, 1.784, -7.259], [1.544, 4.439, -7.258], [-0.005, 1.775, -7.258], [-0.002, 1.777, -5.35], [1.542, 4.44, -5.35], [-1.537, 4.446, -5.351], [1.539, 0.89, -4.729], [-1.538, 0.89, -4.724], [0.0, 3.554, -4.729], [1.538, 0.888, -2.832], [-1.538, 0.888, -2.832], [0.0, 3.552, -2.832], [-1.538, 2.664, -2.209], [0.0, 0.0, -2.209], [1.538, 2.664, -2.209], [-1.538, 2.664, -0.315], [0.0, 0.0, -0.315], [1.538, 2.664, -0.315], [1.538, 0.888, 0.315], [-1.538, 0.888, 0.315], [0.0, 3.552, 0.315], [1.538, 0.888, 2.203], [-1.538, 0.888, 2.203], [0.0, 3.552, 2.203], [0.0, 1.776, 2.826], [1.538, 4.44, 2.826], [-1.538, 4.44, 2.826], [-0.0, 1.776, 4.719], [1.538, 4.44, 4.718], [-1.538, 4.44, 4.718], [1.54, 0.887, 5.355], [-1.54, 0.887, 5.356], [-0.0, 3.553, 5.356], [-3.074, 3.548, 7.239], [-1.541, 0.885, 7.241], [-0.001, 3.55, 7.241], [-0.001, 0.003, 7.864], [1.533, 2.657, 7.865], [-1.534, 2.658, 7.867], [0.006, 0.107, 9.735], [1.447, 2.602, 9.738], [-1.454, 2.614, 9.742], [-3.08, 1.767, 11.164], [3.083, 1.777, 11.164], [-0.001, 1.769, 12.213], [-2.295, 3.098, 13.58], [2.291, 3.097, 13.585], [-0.001, 4.446, 13.587], [0.005, 1.773, 15.948], [3.073, 1.771, 15.682], [-3.07, 1.778, 15.681], [-2.303, 3.106, 17.834], [0.002, 4.434, 17.83], [2.31, 3.108, 17.833], [0.006, 1.772, 19.743], [3.08, 1.773, 19.987], [-3.074, 1.772, 19.987]]}, "structure_relaxed_in_r2scan": {"lattice_angstrom": [[4.614, 2.664, 0.0], [-4.614, 2.664, 0.0], [1.541, 0.886, 36.371]], "species": ["Rh", "Rh", "Rh", "Y", "Rh", "Rh", "Si", "Si", "Si", "C", "C", "C", "Si", "Si", "Si", "C", "C", "C", "Si", "Si", "Si", "C", "C", "C", "Si", "Si", "Si", "C", "C", "C", "Si", "Si", "Si", "C", "C", "C", "Si", "Si", "Si", "C", "C", "C", "Si", "Si", "Si", "C", "C", "C", "Si", "Si", "Si", "C", "C", "C", "Si", "Si", "Si", "Rh", "Rh", "Y", "Rh", "Rh", "Rh", "Y", "Rh", "Rh", "Rh", "Rh", "Rh", "Y", "Rh", "Rh"], "cartesian_positions_angstrom": [[0.766, 2.221, -14.349], [-1.539, 3.55, -14.346], [-3.844, 2.221, -14.35], [-1.539, 0.886, -12.924], [-0.002, 3.553, -12.004], [-3.075, 3.553, -12.005], [-1.539, 2.684, -10.382], [-4.596, 2.654, -10.382], [1.52, 2.654, -10.383], [-1.538, 0.888, -9.819], [-0.001, 3.552, -9.714], [-3.076, 3.552, -9.714], [3.076, 3.551, -7.893], [-0.0, 3.551, -7.857], [-3.076, 3.551, -7.857], [3.076, 1.78, -7.25], [1.543, 4.436, -7.251], [-0.004, 1.772, -7.25], [-0.003, 1.774, -5.353], [1.541, 4.437, -5.353], [-1.538, 4.443, -5.352], [1.538, 0.887, -4.724], [-1.538, 0.888, -4.719], [0.0, 3.551, -4.724], [1.538, 0.888, -2.832], [-1.538, 0.888, -2.832], [0.0, 3.552, -2.832], [-1.538, 2.664, -2.209], [0.0, 0.0, -2.209], [1.538, 2.664, -2.209], [-1.538, 2.664, -0.315], [0.0, 0.0, -0.315], [1.538, 2.664, -0.315], [1.538, 0.888, 0.315], [-1.538, 0.888, 0.315], [0.0, 3.552, 0.315], [1.538, 0.888, 2.203], [-1.538, 0.888, 2.203], [0.0, 3.552, 2.203], [0.0, 1.776, 2.826], [1.538, 4.44, 2.826], [-1.538, 4.44, 2.826], [0.0, 1.775, 4.723], [1.538, 4.438, 4.72], [-1.538, 4.439, 4.72], [1.54, 0.885, 5.354], [-1.54, 0.886, 5.353], [-0.0, 3.553, 5.353], [-3.073, 3.548, 7.243], [-1.54, 0.885, 7.243], [-0.0, 3.552, 7.242], [0.0, 0.006, 7.865], [1.531, 2.658, 7.865], [-1.531, 2.658, 7.866], [0.0, 0.061, 9.75], [1.479, 2.63, 9.749], [-1.479, 2.63, 9.749], [-3.072, 1.776, 11.17], [3.072, 1.776, 11.17], [0.0, 1.776, 12.198], [-2.314, 3.109, 13.591], [2.314, 3.109, 13.592], [0.001, 4.437, 13.588], [0.002, 1.774, 15.903], [3.071, 1.773, 15.662], [-3.069, 1.774, 15.662], [-2.321, 3.116, 17.802], [0.002, 4.415, 17.812], [2.324, 3.116, 17.8], [0.002, 1.772, 19.716], [3.059, 1.774, 19.954], [-3.055, 1.772, 19.954]]}}], "notes_on_the_results": {"notes": ["at this strain the contact's ideal crystal is unstable, and distorts in the cell as it does in the bulk; the interface energy is rough, since a thin film needn't distort just as that bulk does, and each 0.03 eV an atom between them is worth about 0.2 J/m², or 37% of the interface energy", "a negative interface energy may mean that the two crystals gain by reacting, or may come from where a free chemical potential was put in its range. The barrier is that of the arrangements found, and another search could give a different one", "the search could add or remove atoms at the chemical potentials given, as if from a reservoir, and the interface energy includes what that gained; had the two crystals been their only source, with pure elements left over, the same cells would give −0.02 J/m², or less if those elements reacted in turn"]}, "run_times": ["structure search with the learned potential PET-MAD (72 atoms): 359 s on 16 vCPUs (AMD EPYC).", "r²SCAN relaxation in our DFT code (72 atoms): 130 s on 16 vCPUs (Intel Xeon).", "r²SCAN single point in our DFT code (72 atoms): 122 s on 16 vCPUs (AMD EPYC).", "relaxation of the strained bulk contact with the learned potential PET-MAD (6 atoms): 14 s on 4 vCPUs (AMD EPYC).", "relaxations of a shaken bulk supercell with the learned potential PET-MAD (12 atoms): 28 s on 16 vCPUs (AMD EPYC).", "r²SCAN relaxation of a bulk supercell of the contact in our DFT code (12 atoms): 17 s on 16 vCPUs (Intel Xeon).", "r²SCAN single point of a bulk supercell of the contact in our DFT code, 2 runs (12 atoms): 11 to 21 s each on 16 vCPUs (AMD EPYC, Intel Xeon).", "r²SCAN single points of the bulk references in our DFT code (6 atoms): 10 s on 16 vCPUs (Intel Xeon)."]}